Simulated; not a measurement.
{"formula": "NiAuBi", "space_group": "F-43m", "property": "plasma frequency and Fermi velocity", "method": {"name": "r²SCAN", "program": "The DFT code and BoltzTraP2 26.3.1", "known_error": "In our tests on 28 metals, its plasma frequencies missed the measured ones by 13% in the median and were mostly too high, most of all in the magnets Fe and FeSn, at 1.7 and 2.6 times the measured."}, "notes": ["BoltzTraP2 interpolated the bands from 120 irreducible k-points. The sums over the Fermi surface are at 300 K, without spin–orbit coupling. The plasma frequency is Drude's, unscreened. All electrons are taken to have one mean free path λ, which isn't calculated. Correlations that make electrons heavier are left out."], "structure": {"cell": {"a": 6.193}, "sites": [["Ni", "4a", 0, 0, 0], ["Au", "4c", 0.25, 0.25, 0.25], ["Bi", "4d", 0.75, 0.75, 0.75]], "relaxed_in": "r²SCAN", "starting_structure": "a calculated one from the Alexandria database"}, "values": {"plasma_frequency_eV": 6.28, "rms_fermi_velocity_1e5_m_per_s": 8.37, "resistivity_times_mean_free_path_1e-16_ohm_m2": 10.5}, "ground_state": {"method": "r²SCAN", "program": "dft", "energy_above_hull_meV_per_atom": 68, "magnetic_order": "none"}, "notes_on_the_results": {"notes": ["On their own k-mesh, these sums have 0.43 states per eV and atom at the Fermi level."]}, "run_times": {"this_property": ["r²SCAN single point with band energies, 3 runs (3 atoms, 9×9×9 k-mesh): from 7 s (bands at 56 k-points) to 16 s (bands at 320 k-points) on 4 vCPUs (AMD EPYC), summing to 31 s.", "BoltzTraP2, band interpolation and Boltzmann transport, 2 runs (3 atoms, 4 bands): 10 s (56 irreducible k-points) and 10 s (120 irreducible k-points) on 4 vCPUs (AMD EPYC).", "Together these used 3.4 vCPU-minutes."]}}